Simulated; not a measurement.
{"guest": "Hf", "face": "C49-TiSi₂(021)", "about": "Hf in place of Si, from the face inwards. That bears on whether it gathers at the face of a growing film of TiSi2, or is buried in it. The face was cut from the crystal with a = 3.54, b = 13.59, c = 3.57 Å, with Si outermost. By rev-vdW-DF2's static energies this ending would take up more Si even at the film's Si-poor limit, so the real face would probably be partly covered.", "method": "Plane-wave PAW DFT in VASP 6.6.1, with its usual datasets at 450 eV. rev-vdW-DF2 made the structures, from the proposals of the learned potential PET-MAD. RPBE, BEEF-vdW and r²SCAN+rVV10 are single points on those, with all lengths scaled to each one's own lattice. The face is an ideal one, in a small cell with no other defect, and energies are electronic unless they say otherwise. The slab is Ti24Si48, 11.8 Å thick with its lowest 24 atoms held, in a cell of 0.81 nm² by 25.3 Å. Its k-mesh is 2×2 shifted for structures and 4×4 shifted for energies, which are extrapolated from a Gaussian smearing of 0.2 eV, and have a dipole correction. The slab's runs have no spin, and each state was tested for a magnet from one start in rev-vdW-DF2. Against rev-vdW-DF2's, lengths are +0.8% in RPBE, -0.1% in BEEF-vdW, -0.4% in r²SCAN+rVV10. The guest is counted from solid Hf, and the atom that it replaces from solid Si, which needn't be in equilibrium with this compound.", "search": "One Si atom was replaced in each of 4 of its planes, which belong to 2 unlike sublattices. Energies are compared within each. At each site, PET-MAD relaxed 32 starts up to 1.5 Å off the site, and DFT the lowest one or two that stayed within 2.4 Å of it and left the other atoms on theirs. Any structure in which whole planes of the film had slid was set aside, even if lower, since these values are for the unfaulted film. The guest may be lower between the atoms, on top of the face, or where a neighbour has filled the site, none of which is sought here, and nor is any barrier.", "known_errors": ["Our check against measurements, mostly quoted ones, had only lone atoms in pure metals, with no halogen and only two on a lattice site. It added the interstitials' zero-point energies. For the deepest H's energy against the enthalpy of solution in the bulk, in 14 cases (H), rev-vdW-DF2 was off by a mean 0.11 eV (24% of their mean size), and by 21% in the changes between them, which met our mark. The first figure is 42% in RPBE, 52% in BEEF-vdW and 23% in r²SCAN+rVV10. For the face's state against the deepest, beside the enthalpy of segregation, in 15 cases (C, S, Si and H), rev-vdW-DF2 was off by a mean 0.29 eV (23% of their mean size), and by 56% in the changes between them, which missed our mark. The first figure is 25% in RPBE, 25% in BEEF-vdW and 30% in r²SCAN+rVV10. Those on a lattice site were off by 0.70 eV (50%) and 0.75 eV (79%), against measurements that we had marked beforehand as weak.", "In random samples, the differences between a case's states and tops moved by a mean 0.01 eV (1% of their mean size) and at most 0.10 eV, in 174 cases, with two more k-points each way in rev-vdW-DF2. Lone atoms' formation energies then moved by a mean 0.01 eV (1% of their mean size) and at most 0.14 eV, in 171 cases. The Bader charges' grid wasn't tested.", "Our DFT code, a second code with its own datasets, differed on the energies between states and tops by a mean 0.02 eV (1% of their mean size) and at most 0.14 eV, in 122 cases, and in r²SCAN+rVV10 by a mean 0.02 eV (1% of their mean size) and at most 0.15 eV, in 122 cases. It didn't repeat the formation energies.", "On lattice sites, a larger slab moved those differences in rev-vdW-DF2 by a mean 0.11 eV (13% of their mean size) and at most 0.53 eV, in 18 cases, and the formation energies by a mean 0.09 eV (5% of their mean size) and at most 0.59 eV, in 20 cases.", "Between the atoms, a larger slab moved those differences in rev-vdW-DF2 by a mean 0.08 eV (4% of their mean size) and at most 0.37 eV, in 9 cases, and the formation energies by a mean 0.05 eV (4% of their mean size) and at most 0.20 eV, in 9 cases.", "With three times the starts, on the same potential, 1 of 119 states and 1 of 15 tops were new or over 0.05 eV lower."], "sites": [{"site_under_the_outermost_atoms_Å": 0.0, "sublattice": "A", "the_guest_lies": "in the site", "formation_energy_eV": {"rev-vdW-DF2": 0.94, "RPBE": 0.91, "BEEF-vdW": 0.92, "r²SCAN+rVV10": 0.98, "range": "0.07 eV, 7% of their mean size", "signs": "agree"}, "energy_over_that_at_5.4_Å_eV": {"rev-vdW-DF2": -0.34, "RPBE": -0.38, "BEEF-vdW": -0.42, "r²SCAN+rVV10": -0.3, "range": "0.12 eV, 33% of their mean size", "signs": "agree"}, "in_rev-vdW-DF2": {"move_off_the_site_Å": 0.56, "height_over_the_clean_face's_outermost_atoms_Å": 0.36, "nearest_neighbours_Å": {"Si": [2.62, 2.91], "Ti": [2.8, 2.81, 3.05, 3.06]}, "bader_charge_e": 0.6, "largest_move_of_a_film_atom_Å": 0.2, "it_and_its_neighbours_Å": "Hf 0.00 0.00 0.36; Si -0.49 0.35 -2.18; Ti -0.04 -2.16 -1.42; Ti 2.01 0.81 -1.42; Si 2.35 -1.62 -0.19; Ti -2.70 -0.24 -1.04; Ti -0.72 2.62 -1.04"}}, {"site_under_the_outermost_atoms_Å": 0.3, "sublattice": "B", "the_guest_lies": "in the site", "formation_energy_eV": {"rev-vdW-DF2": 0.82, "RPBE": 0.78, "BEEF-vdW": 0.8, "r²SCAN+rVV10": 0.81, "range": "0.04 eV, 5% of their mean size", "signs": "agree"}, "energy_over_that_at_5.1_Å_eV": {"rev-vdW-DF2": -1.07, "RPBE": -1.09, "BEEF-vdW": -1.13, "r²SCAN+rVV10": -1.17, "range": "0.10 eV, 9% of their mean size", "signs": "agree"}, "in_rev-vdW-DF2": {"move_off_the_site_Å": 0.49, "height_over_the_clean_face's_outermost_atoms_Å": 0.05, "nearest_neighbours_Å": {"Si": [2.68, 2.81, 2.95, 3.08], "Ti": [2.73, 3.0, 3.09]}, "bader_charge_e": 0.83, "largest_move_of_a_film_atom_Å": 0.25, "it_and_its_neighbours_Å": "Hf 0.00 0.00 0.05; Si 0.00 -1.80 -1.94; Ti -2.27 -0.39 -1.41; Si 1.89 1.03 -1.75; Si -2.28 1.87 0.07; Ti -0.16 2.65 -1.36; Si -1.54 -2.65 -0.21; Ti 2.48 -1.43 -1.12"}}, {"site_under_the_outermost_atoms_Å": 5.1, "sublattice": "B", "the_guest_lies": "in the site", "formation_energy_eV": {"rev-vdW-DF2": 1.89, "RPBE": 1.87, "BEEF-vdW": 1.92, "r²SCAN+rVV10": 1.98, "range": "0.11 eV, 6% of their mean size", "signs": "agree"}, "in_rev-vdW-DF2": {"move_off_the_site_Å": 0.12, "height_over_the_clean_face's_outermost_atoms_Å": -4.97, "nearest_neighbours_Å": {"Si": [2.64, 2.64, 2.67, 2.67, 2.96, 3.07, 3.11, 3.11], "Ti": [2.75, 2.75, 2.77, 2.87]}, "bader_charge_e": 0.99, "largest_move_of_a_film_atom_Å": 0.21, "it_and_its_neighbours_Å": "Hf 0.00 0.00 -4.97; Si -1.84 -1.01 -3.38; Si 0.29 2.08 -3.38; Si -0.33 -1.99 -6.72; Si 1.75 1.01 -6.71; Ti 0.38 -2.59 -4.13; Ti 2.56 0.56 -4.13; Ti -2.23 1.54 -4.37; Ti -0.76 0.53 -7.68; Si 1.18 -0.81 -2.38; Si 2.50 -1.73 -5.41; Si -0.87 2.68 -6.28; Si -2.82 -0.13 -6.28"}}, {"site_under_the_outermost_atoms_Å": 5.4, "sublattice": "A", "the_guest_lies": "in the site", "formation_energy_eV": {"rev-vdW-DF2": 1.28, "RPBE": 1.29, "BEEF-vdW": 1.34, "r²SCAN+rVV10": 1.28, "range": "0.06 eV, 5% of their mean size", "signs": "agree"}, "in_rev-vdW-DF2": {"move_off_the_site_Å": 0.67, "height_over_the_clean_face's_outermost_atoms_Å": -5.67, "nearest_neighbours_Å": {"Si": [2.7, 2.71, 2.71, 2.71, 2.74, 2.75], "Ti": [2.71, 2.71, 2.71, 2.71, 3.25, 3.25]}, "bader_charge_e": 0.78, "largest_move_of_a_film_atom_Å": 0.3, "it_and_its_neighbours_Å": "Hf 0.00 0.00 -5.67; Si 2.16 -1.49 -6.31; Si 0.83 -0.57 -3.16; Ti -0.28 -2.07 -7.40; Ti 1.83 0.99 -7.40; Si -0.36 2.51 -6.62; Si -2.48 -0.55 -6.62; Ti 0.31 2.08 -3.95; Ti -1.83 -1.03 -3.95; Si -2.17 1.50 -4.94; Si -0.72 0.50 -8.28; Ti 3.00 0.07 -4.41; Ti 0.99 -2.83 -4.41"}}], "doubts": ["Some of these results are doubtful; see the notes after them."], "notes_on_the_results": {"doubts": ["The state at 0.0 Å isn't the lowest that was found. A structure with the guest over 2.4 Å from the site lies 0.11 eV lower, in rev-vdW-DF2 on the structures' mesh, and such structures weren't sought for themselves."]}, "run_times": ["rev-vdW-DF2 single points on a crystal at several volumes in VASP, 3 runs (2 to 6 atoms): 280 to 1,139 s each on 16 vCPUs (AMD EPYC, Intel Xeon).", "RPBE single points on a crystal at several volumes in VASP, 3 runs (2 to 6 atoms): 23 to 303 s each on 16 vCPUs (AMD EPYC, Intel Xeon).", "BEEF-vdW single points on a crystal at several volumes in VASP, 3 runs (2 to 6 atoms): 395 to 1,017 s each on 16 vCPUs (AMD EPYC).", "r²SCAN+rVV10 single points on a crystal at several volumes in VASP, 3 runs (2 to 6 atoms): 334 to 1,072 s each on 16 vCPUs (AMD EPYC, Intel Xeon).", "a search with the learned potential PET-MAD, 5 runs (72 atoms): 44 to 73 s each on 16 vCPUs (AMD EPYC, Intel Xeon).", "rev-vdW-DF2 relaxation of a slab in VASP, with the learned potential PET-MAD choosing the steps, 8 runs (72 atoms): 470 to 933 s each on 16 vCPUs (AMD EPYC, Intel Xeon).", "rev-vdW-DF2 single point on a slab in VASP, with Bader's charges by critic2, 6 runs (72 atoms): 582 to 1,463 s each on 16 vCPUs (AMD EPYC, Intel Xeon).", "RPBE, BEEF-vdW and r²SCAN+rVV10 single points on a slab in VASP, 5 runs (72 atoms): 2,841 to 7,167 s each on 16 vCPUs (AMD EPYC, Intel Xeon).", "rev-vdW-DF2 test for spin in VASP, 5 runs (72 atoms): 948 to 1,326 s each on 16 vCPUs (AMD EPYC, Intel Xeon)."]}